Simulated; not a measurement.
{"material": "amorphous Si₆₇Ti₂₀Li₁₃ oxide", "nominal_atomic_percent": {"Li": 4.63, "O": 64.35, "Si": 23.89, "Ti": 7.13}, "how_its_cells_were_made": "The learned potential PET-MAD-S 1.6 cooled 6 melts of about 99 atoms (starting temperature 4100 to 4500 K) at 110 to 120 K/ps, with its pressure corrected to DFT's, to 45% of their starting temperature, and then to 300 K in a few ps. VASP, in r²SCAN+rVV10 without spin, then relaxed each glass's atoms and volume at 0 K. Springs kept the hot anions from pairing. So fast a quench leaves more disorder than a real glass has, and the composition may really crystallise or unmix.", "cell": "Number 1 of 6. One cell's values scatter about the glass's.", "atoms_in_the_cell": {"Li": 4, "O": 64, "Si": 24, "Ti": 7}, "structure": {"method": "A learned potential's quench, last relaxed in r²SCAN+rVV10 by our DFT code.", "cubic_cell_side_angstrom": 11.428, "positions_angstrom": {"Li": [[9.33, 3.88, 6.98], [9.68, 4.81, 9.25], [1.04, 5.01, 10.63], [2.29, 7.71, 6.95]], "O": [[5.9, 11.05, 8.25], [1.45, 8.1, 9.73], [8.57, 2.74, 5.26], [11.08, 3.06, 5.15], [3.49, 7.85, 1.49], [3.86, 5.17, 1.61], [7.74, 0.39, 5.8], [1.78, 3.45, 9.67], [4.46, 3.02, 2.96], [7.2, 10.25, 2.25], [10.83, 2.07, 0.74], [4.95, 9.07, 6.68], [5.13, 9.57, 3.79], [1.52, 1.36, 7.84], [3.03, 2.84, 0.68], [5.6, 5.08, 7.23], [5.27, 0.57, 2.71], [1.39, 0.75, 11.09], [8.51, 0.15, 8.24], [5.39, 6.85, 3.45], [0.17, 7.25, 7.69], [1.41, 4.34, 6.5], [11.15, 4.55, 1.38], [3.33, 10.3, 8.5], [3.93, 7.04, 5.78], [1.48, 6.27, 1.83], [6.97, 5.04, 1.74], [8.0, 7.77, 2.83], [10.34, 11.2, 10.93], [0.38, 10.39, 4.33], [10.81, 8.19, 5.49], [7.07, 2.52, 2.51], [10.12, 0.91, 3.91], [8.14, 4.6, 8.17], [6.64, 7.35, 5.78], [10.46, 5.49, 6.08], [5.99, 3.01, 0.29], [5.99, 2.02, 4.8], [1.22, 9.79, 6.68], [4.04, 8.52, 10.5], [0.38, 5.33, 4.01], [1.92, 3.8, 2.74], [5.98, 7.69, 0.75], [6.79, 2.61, 7.14], [4.84, 10.06, 1.14], [3.83, 0.04, 6.45], [11.1, 6.0, 9.94], [4.27, 1.68, 10.05], [2.76, 6.25, 10.94], [6.89, 1.27, 10.03], [0.08, 11.27, 1.87], [5.86, 3.64, 9.29], [7.62, 10.14, 10.14], [10.78, 3.38, 8.18], [3.48, 6.99, 8.43], [6.5, 7.5, 8.26], [8.96, 7.21, 7.19], [9.69, 3.25, 2.94], [8.68, 3.5, 0.58], [10.13, 10.63, 6.36], [7.83, 9.46, 6.84], [10.28, 8.57, 9.59], [9.1, 8.99, 0.81], [9.58, 9.91, 3.19]], "Si": [[5.7, 2.02, 3.23], [10.07, 3.32, 1.38], [7.24, 1.93, 5.78], [7.18, 11.36, 9.18], [4.63, 8.57, 0.58], [0.22, 4.56, 5.43], [10.43, 7.04, 6.58], [11.39, 0.58, 0.42], [4.64, 10.42, 7.46], [11.34, 9.72, 5.73], [10.76, 11.0, 3.27], [9.85, 2.44, 4.3], [11.42, 7.43, 9.34], [6.68, 4.06, 7.95], [8.59, 10.86, 6.78], [8.44, 9.22, 2.28], [0.82, 4.97, 2.51], [3.37, 3.68, 2.02], [2.95, 7.51, 9.87], [7.51, 7.9, 7.06], [7.18, 3.54, 1.25], [2.92, 6.4, 1.13], [5.73, 2.38, 10.25], [5.61, 10.45, 2.52]], "Ti": [[5.02, 6.79, 7.34], [9.34, 9.72, 10.63], [5.16, 8.04, 4.86], [6.61, 6.76, 2.19], [1.01, 3.17, 7.96], [2.27, 11.21, 7.35], [2.57, 2.07, 10.59]]}}, "density": {"method": "The volume that VASP's r²SCAN+rVV10 gave after the learned potential's quench.", "known_error": "It was 4% from the measured density (root mean square) in 45 oxide glasses and dense films.", "g_per_cm3": 2.29}, "thermal_conductivity": {"method": "Calculated by the harmonic theory of Allen and Feldman, in r²SCAN+rVV10 without spin, by our plane-wave PAW DFT code. That relaxed the cell's atoms again at its volume, to 0.003 eV/Å, and found its force constants by perturbation theory, at 500 eV and Γ. They were interpolated to 4×4×4 wavevectors, with the long-ranged forces of the Born charges. A mode's diffusivity sums its couplings to the others by the heat flux, and we gave that sum's delta function a Gaussian's standard deviation of 1.4 meV, which is four spacings of the lower half of the modes. The modes have Bose–Einstein statistics, and the structure is frozen at every temperature. Anharmonicity, the long free paths of sound waves, any electrons' heat and a film's interfaces are left out.", "known_error": "It usually reads low, and it failed its check on films. For about 55 bulk oxide glasses at room temperature, it gave a median 0.8 of the measured value, and 0.65 to 1.1 for eight in ten. About a quarter of those were measured as diffusivities, which we multiplied by our own heat capacities. For 19 oxide and nitride films the median was 0.8 too, but that range was 0.5 to 1.6, and it predicted the changes between one laboratory's films no better than assuming none. In–Zn and In–Ga–Zn oxides read 0.45 to 0.75, and no oxide of Hf or Zr could be checked. Other temperatures are nearly unchecked, and the cold values can be much lower still, as Si₃N₄'s was at 100 K.", "at_300_k_w_per_m_k": 0.841, "along_x_y_and_z_at_300_k_w_per_m_k": [0.845, 0.925, 0.753], "by_temperature_w_per_m_k": {"100 K": 0.455, "150 K": 0.607, "200 K": 0.711, "250 K": 0.785, "300 K": 0.841, "400 K": 0.918, "500 K": 0.967, "600 K": 0.999}}, "dielectric_response": {"method": "Perturbation theory in r²SCAN+rVV10 by our DFT code, on a shifted 2×2×2 mesh, with the ions' part from the harmonic modes at Γ. One soft mode can dominate that part in a cell.", "known_error": "These weren't themselves checked against measurements. In 356 oxide cells both constants were a median 2% above those of a method in VASP, whose static constant erred by about 25% against measured oxides. That one was 1.6 to 1.8 times too high for five of nine films with much La or Zr, and only 0.4 to 0.6 of the four highest measured constants, those of Nb₂O₅, SrTa₂O₆, LaLuO₃ and a bismuth borate.", "electronic_dielectric_constant": 2.44, "static_dielectric_constant": 5.6, "mean_born_charges_e": {"Li": 1.11, "O": -1.73, "Si": 3.35, "Ti": 3.74}}, "run_times": ["r²SCAN+rVV10 relaxation, perturbation theory with a field and Allen–Feldman sums in our DFT code (99 atoms): 439 s on 16 vCPUs (AMD EPYC)."]}